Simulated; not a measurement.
{"formula": "BaAg2SiO4", "space_group": "I222", "property": "spin–orbit splittings at the band edges", "method": {"name": "r²SCAN with spin–orbit coupling", "program": "dft", "known_error": "In our tests on 11 semiconductors with no atom heavier than tellurium, r²SCAN's split-off energies were typically 5% under the measured ones (in Carrier and Wei, arXiv:cond-mat/0403409), while its gaps are usually too narrow, and its spin splittings have had only one test against measurement (Sakano et al., arXiv:1205.3005)."}, "notes": ["The bands, and so the gap, were made self-consistent with spin–orbit coupling, with no atom moved.", "Coordinates of k are in the reciprocal axes of the conventional cell.", "The remaining notes are on the crystal's structure and ground state.", "r²SCAN puts Cu's and Ag's filled d levels too high, so such a compound's gap is typically 0.8 to 1.5 eV too narrow, and can close."], "structure": {"cell": {"a": 5.806, "b": 5.865, "c": 6.916}, "sites": [["Ag", "4i", 0, 0, 0.2753], ["Ba", "2b", 0.5, 0, 0], ["Si", "2d", 0, 0.5, 0], ["O", "8k", 0.163, 0.3361, 0.8636]], "relaxed_in": "r²SCAN", "starting_structure": "a calculated one from the Open Quantum Materials Database"}, "values": {"r²SCAN_gap_without_the_coupling_eV": 1.05, "r²SCAN_gap_with_the_coupling_eV": 1.05, "valence_top_at": "zone-boundary point k = (0, 0, 1)", "conduction_bottom_at": "Γ", "valence_spin_splitting_meV": 0, "valence_spin_splitting_coefficient_α_eV_Å": "under 0.05", "conduction_spin_splitting_meV": 0, "conduction_spin_splitting_coefficient_α_eV_Å": "under 0.05"}, "ground_state": {"method": "r²SCAN", "program": "dft", "energy_above_hull_meV_per_atom": 65, "magnetic_order": "none"}, "notes_on_the_results": {"notes": ["Without the coupling, neither edge is a threefold level that lies clear of the other bands, so no split-off energy is given.", "Spins at the valence edge: the band's two branches lie within 1 meV of each other. Near the zone-boundary point k = (0, 0, 1) they have no splitting that is linear in k, or one with a coefficient under 0.05 eV Å. The fit gives about 0.031, which is too small to be resolved here.", "Spins at the conduction edge: the band's two branches lie within 1 meV of each other. Near Γ they have no splitting that is linear in k, or one with a coefficient under 0.05 eV Å. The fit gives about 0.023, which is too small to be resolved here."]}, "run_times": {"this_property": ["r²SCAN+SOC single point with band energies (8 atoms, 72 k-points, with a search for the band edges over many further k-points): 23 s on 16 vCPUs (AMD EPYC)."]}}